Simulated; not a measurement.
{"formula": "YAl3N4", "space_group": "Cm", "property": "a dopant's or impurity's charge states, levels and formation energy", "of": {"defect": "interstitial Fe"}, "series": ["Guests between the atoms in YAl3N4 (Cm)", "Fe between the atoms in different crystals"], "results": {"r²SCAN": {"method": {"name": "r²SCAN supercell at one k-point, searched from several starting structures in PBEsol, corrected for its size, and set against HSE06's band edges", "program": "VASP 6.6.1 for the supercells and the alignment of the band edges, and our DFT code for the host's permittivities, gap in HSE06 and competing phases, with our own scripts for the search, the relaxations and the size correction", "known_error": "As it's run here, against 10 measured levels of interstitials (all in Si or Ge), this method was 0.08 eV off on average, or 7% of the gap (18% at worst), where guessing mid-gap is 27% off. Any that it didn't find in the gap (2) count as at its edge. That passed our mark. The tests of the method as it's run here weren't blind: the calculation, and our rules for which values count, were refined after results on those cases had been seen, though nothing was fitted to them. Formation energies were checked only for 8 interstitial 3d metals in Si, and were 0.43 eV (16%) from measured ones on average, and mostly too low.", "formation_energies": "They are VASP's, and aren't shifted to our DFT code's, since no repeat in that code gave one. Only one of the host's elements is set by our DFT code's formation energy of the host. VASP's PAW files here are lighter, and on 247 binary compounds such files' formation energies differed from our DFT code's by 2% on average, but by up to 0.6 eV an ion in oxides."}, "values": {"stable_charges": null, "transition_levels": null, "formation_energy_with_fermi_level_at_valence_band_top_eV": null, "formation_energy_with_fermi_level_in_mid_gap_eV": null}}, "HSE06": {"method": {"name": "HSE06 supercell at one k-point, with the atoms relaxed from where r²SCAN left them after a search in PBEsol, and corrected for its size", "program": "Our DFT code, after the semilocal runs in VASP 6.6.1, with our own scripts for the search, the relaxations and the size correction", "known_error": "As it's run here, against 9 measured levels of interstitials (all in Si or Ge), this method was 0.13 eV off on average, or 12% of the gap (28% at worst), where guessing mid-gap is 26% off. Any that it didn't find in the gap (2) count as at its edge. That missed our pass mark, since it lacked over a fifth of the levels. It gave no value for 1 more. The tests of the method as it's run here weren't blind: the calculation, and our rules for which values count, were refined after results on those cases had been seen, though nothing was fitted to them."}, "values": {"stable_charges": null, "transition_levels": null}}, "DD-RSH-CAM": {"method": {"name": "DD-RSH-CAM supercell at one k-point, with the atoms relaxed from where r²SCAN left them after a search in PBEsol, and corrected for its size", "program": "Our DFT code, after the semilocal runs in VASP 6.6.1, with our own scripts for the search, the relaxations and the size correction", "known_error": "As it's run here, against 9 measured levels of interstitials (all in Si or Ge), this method was 0.23 eV off on average, or 20% of the gap (54% at worst), and mostly too high, where guessing mid-gap is 26% off. Any that it didn't find in the gap (2) count as at its edge. That missed our pass mark, since it lacked over a fifth of the levels. It gave no value for 1 more. The tests of the method as it's run here weren't blind: the calculation, and our rules for which values count, were refined after results on those cases had been seen, though nothing was fitted to them."}, "values": {"stable_charges": null, "transition_levels": null}}}, "agreement": "No functional gave this defect settled charges or levels, so there are none to compare.", "explaining_quantities": {"about": "These are for the first supercell, and the charges that came out stable, except those whose energy is only an estimate. Each functional relaxes from the last one's structure, and stops once it's predicted to gain under 8 meV more (16 in r²SCAN, after its first step), so distances may be a few hundredths of an Å off its own minimum, or still the last one's. One k-point can split bonds that should be equal, by as much as 6% for a soft centre in a narrow gap, and so a splitting of that size doesn't show a real distortion. A guest's move off its site may be false too. Orbitals are Kohn–Sham ones at the supercell's one k-point, which misses the band edges, and count from that functional's own valence-band top with no correction for the cell's charge, so they aren't transition levels. The nearest atoms needn't all be bonded.", "host_band_edges_on_r²SCAN's_structure_with_the_mean_potentials_aligned": {"r²SCAN": {"valence_band_top_eV": 0.0, "conduction_band_bottom_eV": 2.99}, "HSE06": {"valence_band_top_eV": -0.67, "conduction_band_bottom_eV": 3.04}}, "r²SCAN": {"moments_and_shares": "within VASP's atomic spheres", "by_charge": {"+3": {"is_settled": false, "nearest_atoms_Å": {"N": [1.93, 1.94, 1.94, 2.12, 2.13, 2.34], "Al": [2.26, 2.32, 2.32]}, "largest_move_of_a_host_atom_Å": 0.36, "the_cell's_moment_μB": 1, "moment_on_the_guest_μB": 1.0, "highest_filled_orbital": {"eV": -0.07, "percent_on_the_guest": 48}, "lowest_empty_orbital": {"eV": 1.23, "percent_on_the_guest": 85}}, "+2": {"is_settled": false, "nearest_atoms_Å": {"N": [1.98, 1.98, 1.98, 2.17, 2.17, 2.34], "Al": [2.24, 2.28, 2.28]}, "largest_move_of_a_host_atom_Å": 0.31, "the_cell's_moment_μB": 0, "highest_filled_orbital": {"eV": 0.76, "percent_on_the_guest": 84}, "lowest_empty_orbital": {"eV": 3.06, "percent_on_the_guest": 70}}, "-1": {"is_settled": false, "nearest_atoms_Å": {"N": [1.91, 2.1], "Al": [2.26, 2.48]}, "largest_move_of_a_host_atom_Å": 0.83, "the_cell's_moment_μB": 1, "moment_on_the_guest_μB": 1.78, "highest_filled_orbital": {"eV": 1.81, "percent_on_the_guest": 82}, "lowest_empty_orbital": {"eV": 2.92, "percent_on_the_guest": 61}}, "-3": {"is_settled": false, "nearest_atoms_Å": {"N": [1.92, 2.18], "Al": [2.31, 2.5]}, "largest_move_of_a_host_atom_Å": 1.15, "the_cell's_moment_μB": 3, "moment_on_the_guest_μB": 1.95, "highest_filled_orbital": {"eV": 2.04, "percent_on_the_guest": 25}, "lowest_empty_orbital": {"eV": 2.66, "percent_on_the_guest": 58}}}}}, "structure": {"host": {"relaxed_in": "r²SCAN", "relaxed_by": "our DFT code", "cell": {"a": 11.845, "b": 3.271, "c": 5.736, "beta": 118.34}, "sites": [["Y", "2a", 0, 0, 0], ["Al", "2a", 0.2359, 0, 0.8852], ["Al", "2a", 0.4979, 0, 0.4855], ["Al", "2a", 0.7508, 0, 0.414], ["N", "2a", 0.053, 0, 0.6809], ["N", "2a", 0.3036, 0, 0.2896], ["N", "2a", 0.5731, 0, 0.2669], ["N", "2a", 0.7878, 0, 0.784]], "starting_structure": "an ordered model of a disordered alloy, made by putting other elements into a structure from the Materials Project or the Crystallography Open Database and relaxing it with the learned potential PET-OMat"}, "defect_in_r²SCAN": {"supercell_vectors_Å": [[0.0, -9.812, 0.0], [9.133, 0.0, 5.029], [-8.634, -4.906, 5.067]], "the_16_nearest_atoms_from_the_guest_by_charge_Å": {"+3, not settled": [["N", -1.73, 0.0, 0.85], ["N", -0.44, 1.5, -1.14], ["N", -0.44, -1.51, -1.14], ["N", 0.61, -1.52, 1.35], ["N", 0.61, 1.53, 1.35], ["Al", -0.22, 0.0, 2.25], ["Al", 1.4, 1.77, -0.52], ["Al", 1.4, -1.77, -0.52], ["N", 2.09, 0.0, -1.06], ["Al", -2.07, 1.7, -0.13], ["Al", -2.07, -1.7, -0.13], ["Y", -0.71, 0.0, -2.72], ["Al", -0.29, -3.28, 1.89], ["Al", -0.28, 3.29, 1.89], ["N", -1.87, -3.27, 0.85], ["N", -1.87, 3.27, 0.85]], "+2, not settled": [["N", -0.46, -1.55, -1.14], ["N", -0.46, 1.55, -1.14], ["N", -1.77, 0.0, 0.89], ["N", 0.59, -1.56, 1.38], ["N", 0.59, 1.56, 1.38], ["Al", -0.26, 0.0, 2.22], ["Al", 1.35, 1.76, -0.5], ["Al", 1.35, -1.77, -0.5], ["N", 2.09, 0.0, -1.06], ["Al", -2.05, 1.68, -0.11], ["Al", -2.05, -1.68, -0.1], ["Y", -0.71, 0.0, -2.65], ["Al", -0.29, -3.28, 1.91], ["Al", -0.29, 3.28, 1.91], ["N", -1.89, -3.28, 0.87], ["N", -1.89, 3.28, 0.87]], "-1, not settled": [["N", -0.44, 1.01, 1.55], ["N", 0.81, -0.38, -1.9], ["Al", -0.09, 1.34, -1.81], ["Al", -1.59, -0.6, 1.81], ["Al", -0.13, -2.0, -1.66], ["Al", 1.51, 1.11, 2.02], ["Y", 2.68, -0.44, -0.53], ["N", -0.44, -2.12, 1.73], ["Y", -2.92, 1.08, -0.57], ["Al", 1.44, -2.09, 2.04], ["N", 2.93, 1.17, 0.84], ["N", -3.17, -0.53, 0.85], ["N", -1.8, 1.25, -2.53], ["Al", -1.39, 2.74, 1.64], ["N", 1.74, -0.47, 3.01], ["N", 2.84, -2.09, 0.81]], "-3, not settled": [["N", -0.37, 0.91, 1.65], ["N", 0.84, -0.4, -1.97], ["Al", -0.04, 1.29, -1.92], ["Al", -1.52, -0.78, 1.83], ["Al", -0.09, -2.06, -1.63], ["Y", 2.63, -0.58, -0.52], ["Al", 1.63, 1.0, 2.06], ["Y", -2.77, 0.95, -0.53], ["N", -0.37, -2.32, 2.08], ["N", 2.99, 1.05, 0.81], ["N", -3.12, -0.68, 0.87], ["N", -1.76, 1.16, -2.58], ["Al", 1.54, -2.24, 2.11], ["Al", -1.41, 2.64, 1.82], ["N", 1.86, -0.59, 3.0], ["N", 0.87, 2.89, -2.07]]}}}, "notes": {"on all the methods": ["Charges from +4 to −4 were calculated, in a supercell of 72 atoms whose images lie 9.8 Å apart. There, at one mean-value k-point, away from Γ, VASP relaxed 112 defect structures with PBEsol, and then, with r²SCAN, the best at each charge that the defect held. A relaxation stops, often at its first step in the second functional, once it is predicted to gain under 4 meV more in the first or 8 meV in the second (16 after its first step), and that gain is counted. One that runs out of steps may have up to 50 meV left. The size correction (after Kumagai and Oba) uses a static permittivity of 9.7 to 11.6 by axis.", "Only its likeliest places were calculated, so a lower one may have been missed.", "A guest that takes a host atom's site, and leaves that atom between the others, can count as this defect too, but the search often misses such forms. The values aren't compared with those of the two as separate defects, which may cost less.", "Every value leaves out spin–orbit coupling, which in r²SCAN hardly changes the host's gap.", "The host was relaxed with its symmetry kept. On a coarser k-mesh that both codes took, VASP's gap with the supercell's PAW files differs from our DFT code's in HSE06 by −0.021 eV (−0.6%), and in DD-RSH-CAM by −0.032 eV (−0.8%).", "DD-RSH-CAM's share of exact exchange comes from the electronic permittivity in r²SCAN, and wasn't made self-consistent. Fitted to the screening in the random-phase approximation on r²SCAN's bands, its inverse range is 1.39 Å⁻¹.", "The search can miss a lower structure. In the quickest 59 settled defects of a random sample, twelve further random starting structures at each charge that they held lowered the least energy at some Fermi level by over 0.1 eV in 8, in r²SCAN's first supercell, and by up to 1.3 eV (26% of that gap). This record's search had no such random structures.", "To scale any error here, 0.1 eV is 2.7% of this crystal's gap in HSE06. The tests and other runs of ours that the methods' notes cite mostly used earlier builds of the programs."], "on r²SCAN": ["The band edges are HSE06's, by our DFT code, 3.7 eV apart, with the top placed by VASP. Aligned by the mean electrostatic potential, HSE06's valence-band top lies 0.67 eV below r²SCAN's, and its conduction-band bottom 0.05 eV above r²SCAN's, whose gap is 2.99 eV with the supercell's settings. Unless it is said below, a deep level stays put while those edges move, so its depth changes by that edge's shift.", "The defect's levels aren't settled, since at a charge of +4 a rearrangement reached the far half of the cell. Started from the same rearrangement, the perfect supercell gains nothing that matters in PBEsol, so the rearrangement is the defect's own, and reaches too far for this cell.", "The study goes on without counting those runs of the defect, so none of the numbers below is settled. As the Fermi level rises through the gap, the defect's charge goes from +3 to +2, then −1, then −3. (+3/+2) lies 0.75 eV above the valence-band top and 2.96 eV below the conduction-band bottom. (+2/−1) lies 2.57 eV above the valence-band top and 1.14 eV below the conduction-band bottom. It takes more than one electron at once (negative U), and there the charge +1 lies 0.15 eV higher and 0 lies 0.65 eV higher. (−1/−3) lies 3.51 eV above the valence-band top and 0.20 eV below the conduction-band bottom. It takes more than one electron at once (negative U), and there the charge −2 lies 0.36 eV higher.", "At a charge of +2, it has 6 N at 1.98 to 2.34 Å and 3 Al at 2.24 to 2.28 Å. At a charge of +3, with one unpaired electron and 92% of the atoms' spin on one Fe, it has 6 N at 1.93 to 2.34 Å and 3 Al at 2.26 to 2.32 Å. At a charge of −1, with one unpaired electron and 81% of the atoms' spin on one Fe, it has 2 N at 1.91 to 2.10 Å and 1 Al at 2.26 Å, and 2 N atoms have moved 0.7 to 0.8 Å off their sites. At a charge of −3, with three unpaired electrons and 73% of the atoms' spin on one Fe, it has 2 N at 1.92 to 2.18 Å and 1 Al at 2.31 Å, and 2 N atoms have moved 1.0 to 1.2 Å off their sites.", "Formation energy, not settled: 2.57 eV with the Fermi level in mid-gap (−1.89 eV at the valence-band top and 2.44 eV at the conduction-band bottom), under the conditions of growth that favour the defect most, with a chemical potential, counted from the element at 0 K, of 0.00 eV for Fe, in equilibrium with elemental Fe. Where the energy is below zero, the defect would form until it had moved the Fermi level.", "At a charge of +1 the defect can capture a hole from the valence-band top, which frees 2.72 eV. Its luminescence isn't settled, since its levels aren't, so these numbers are only for information. The atoms then move, by 2.7 amu^½ Å in mass-weighted distance, and give 0.94 eV to phonons, so the emission peaks at 1.78 eV. Of that relaxation, 0.22 eV is the correction for the cell's size, mostly for the ions' polarisation beyond it. The motion and its forces are only those within the cell. By the forces that set off that motion, the phonons' mean energy is 58 meV, and so the Huang–Rhys factor is 16. That makes the band 0.55 eV wide at half its height in the cold, and 0.61 eV at 300 K. The two states' parabolas cross 0.84 eV up, which is the classical barrier to capture without light. Any error in HSE06's gap passes into these energies. This capture is at the level (+2/+1), 2.72 eV above the valence-band top and 0.99 eV below the conduction-band bottom. That isn't among the levels above, since the state at a charge of +1 misses being stable by 0.15 eV where it comes nearest. In that state, with one unpaired electron and 82% of the atoms' spin on one Fe, it has 5 N at 1.96 to 2.20 Å and 3 Al at 2.23 to 2.31 Å.", "At a charge of +4, −2, −3 and −4 at least one starting structure didn't settle, or moved atoms too far out for this cell, and is left out. Where Fe has a partly filled d or f shell, its levels are less sure, since r²SCAN misplaces such a shell. That near the conduction-band bottom, and at so high a charge, (−1/−3) may not lie in the gap at all, given the error of the correction for the cell's size.", "These further numbers aren't settled. Another state at a charge of +4 isn't counted, since a rearrangement reached the far half of the cell. If it is counted, then by r²SCAN's own states, at +4, +3, +2, +1, 0, −1, −2, −3 and −4, (+4/+3) lies 0.70 eV above the valence-band top.", "The chemical potentials rest on energies at 0 K in r²SCAN, by our DFT code, of the elements, the host and any competing phases, each relaxed within its symmetry and searched for lower magnetic states in small cells. Those phases were picked from lists of known and predicted crystals by earlier calculations and learned potentials' estimates, so one may have been missed. Unmeasured cells that seem to be only the host with a little of the guest weren't counted.", "Only the nearest neighbours are listed, so longer bonds may be left out."], "on HSE06": ["The defect's levels aren't settled, since at a charge of +4 a rearrangement reached the far half of the cell. Started from the same rearrangement, the perfect supercell gains nothing that matters in PBEsol, so the rearrangement is the defect's own, and reaches too far for this cell. The study goes on without counting those runs of the defect, so none of the numbers below is settled.", "Our DFT code then relaxed the perfect cell and 17 of the defect's structures in HSE06, on the same lattice. The perfect cell's atoms moved by up to 0.01 Å, which gained 0.02 eV, and the defect's structures were given the same moves beforehand. The valence-band top and the gap of 3.73 eV are HSE06's by our DFT code for the crystal's own cell, whose atoms were relaxed likewise, but on a k-mesh and with its symmetry kept. That widened the gap by 0.02 eV.", "At each structure's end our DFT code searched for a lower electronic state, with the net spin free. The atoms were held in that search, so it can miss a state that is lower only once they have moved. At a charge of 0 the state that counts is that search's, with two unpaired electrons, and lies 1.26 eV below the state with four unpaired electrons from which the search began, which is part of its gain on relaxing. At a charge of −4 the state that counts is that search's, with two unpaired electrons, and lies 0.86 eV below the state with no net spin from which the search began, which is part of its gain on relaxing.", "Its levels in HSE06 aren't settled, since not every run finished soundly.", "Counting from the valence-band top, the study from r²SCAN's energies, in HSE06's gap of 3.71 eV on r²SCAN's structure, has (+3/+2) at 0.75 eV; (+2/−1) at 2.57 eV; (−1/−3) at 3.51 eV.", "These further numbers aren't settled. Another state at a charge of +4 isn't counted, since a rearrangement reached the far half of the cell before the hybrid's own relaxation. A state at a charge of −1 isn't counted, since in the hybrid even the atoms far from the defect moved a long way. A state at a charge of −1 isn't counted, since another spin lies well below it, for which there is no sound result. A state at a charge of −2 isn't counted, since our DFT code's search led to an electronic state 0.86 eV lower, for which there is no sound result. If they are counted, then by HSE06's own states, at +4, +3, +2, +1, 0, −1, −2, −3 and −4, (+4/+2) lies 1.31 eV above the valence-band top, (+2/0) lies 1.65 eV below the conduction-band bottom, (0/−1) lies 0.58 eV below the conduction-band bottom, (−1/−3) lies 0.20 eV below the conduction-band bottom, the uncounted state at a charge of −1 misses being stable by 0.42 eV and the uncounted state at a charge of −2 misses being stable by 0.73 eV."], "on DD-RSH-CAM": ["The defect's levels aren't settled, since at a charge of +4 a rearrangement reached the far half of the cell. Started from the same rearrangement, the perfect supercell gains nothing that matters in PBEsol, so the rearrangement is the defect's own, and reaches too far for this cell. The study goes on without counting those runs of the defect, so none of the numbers below is settled.", "Our DFT code then relaxed the perfect cell and 17 of the defect's structures in DD-RSH-CAM, on the same lattice. The perfect cell's atoms moved by up to 0.01 Å, which gained 0.03 eV, and the defect's structures were given the same moves beforehand. The valence-band top and the gap of 4.26 eV are DD-RSH-CAM's by our DFT code for the crystal's own cell, whose atoms were relaxed likewise, but on a k-mesh and with its symmetry kept. That widened the gap by 0.04 eV. DD-RSH-CAM's share of exact exchange falls from 100% at short range to 20% at long range, which is the inverse of the crystal's electronic permittivity, and is half way between at 0.3 Å.", "At each structure's end our DFT code searched for a lower electronic state, with the net spin free. The atoms were held in that search, so it can miss a state that is lower only once they have moved. At a charge of +4 the state that counts is that search's, with four unpaired electrons, and lies 0.58 eV below the state with two unpaired electrons from which the search began, which is part of its gain on relaxing. At a charge of +3 the state that counts is that search's, with five unpaired electrons, and lies 1.02 eV below the state with one unpaired electron from which the search began, which is part of its gain on relaxing. At a charge of +2 the state that counts is that search's, with four unpaired electrons, and lies 0.95 eV below the state with no net spin from which the search began, which is part of its gain on relaxing. At a charge of +1 the state that counts is that search's, with three unpaired electrons, and lies 0.91 eV below the state with one unpaired electron from which the search began, which is part of its gain on relaxing. At a charge of −4 the state that counts is that search's, with four unpaired electrons, and lies 2.38 eV below the state with no net spin from which the search began, which is part of its gain on relaxing.", "Its levels in DD-RSH-CAM aren't settled, since not every run finished soundly.", "Counting from the valence-band top, the study from r²SCAN's energies, in HSE06's gap of 3.7 eV, has (+3/+2) at 0.75 eV; (+2/−1) at 2.57 eV; (−1/−3) at 3.51 eV. That puts (+3/+2) 2.96 eV, (+2/−1) 1.14 eV and (−1/−3) 0.20 eV below HSE06's conduction-band bottom.", "These further numbers aren't settled. Another state at a charge of +4 isn't counted, since a rearrangement reached the far half of the cell before the hybrid's own relaxation. A state at a charge of −1 isn't counted, since in the hybrid even the atoms far from the defect moved a long way. A state at a charge of −1 isn't counted, since another spin lies well below it, for which there is no sound result. A state at a charge of −2 isn't counted, since our DFT code's search led to an electronic state 2.50 eV lower, for which there is no sound result. If they are counted, then by DD-RSH-CAM's own states, at +4, +3, +2, +1, 0, −1, −2, −3 and −4, (+4/+2) lies 2.11 eV above the valence-band top, (+2/−1) lies 1.50 eV below the conduction-band bottom, (−1/−3) lies 0.10 eV below the conduction-band bottom, the uncounted state at a charge of −1 misses being stable by 0.73 eV and the uncounted state at a charge of −2 misses being stable by 2.47 eV."]}, "run_times": ["HSE06 single point, with a search for lower states, in our DFT code (72 atoms): 175 s on 8 vCPUs (AMD EPYC).", "HSE06 relaxation, with a search for lower states, in our DFT code, 18 runs (72 to 73 atoms): 117 to 7,656 s each on 8 vCPUs (AMD EPYC, Intel Xeon).", "HSE06 band edges of the host in our DFT code (8 atoms): 15 s on 16 vCPUs (AMD EPYC).", "HSE06 relaxation of the host's own cell in our DFT code (8 atoms): 34 s on 8 vCPUs (AMD EPYC).", "HSE06 band edges of the host in our DFT code (8 atoms): 35 s on 8 vCPUs (Intel Xeon).", "DD-RSH-CAM single point, with a search for lower states, in our DFT code (72 atoms): 261 s on 8 vCPUs (AMD EPYC).", "DD-RSH-CAM relaxation, with a search for lower states, in our DFT code, 18 runs (72 to 73 atoms): 179 to 12,325 s each on 8 vCPUs (AMD EPYC, Intel Xeon).", "DD-RSH-CAM band edges of the host in our DFT code (8 atoms): 25 s on 16 vCPUs (AMD EPYC).", "DD-RSH-CAM relaxation of the host's own cell in our DFT code (8 atoms): 42 s on 8 vCPUs (AMD EPYC).", "DD-RSH-CAM band edges of the host in our DFT code (8 atoms): 39 s on 8 vCPUs (AMD EPYC)."]}